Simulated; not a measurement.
{"formula": "Na2LiMnH6", "space_group": "Fm-3m", "property": "altermagnetism and spin splitting", "method": {"name": "r²SCAN", "program": "dft", "known_error": "Its classing of a given order agreed with a second analysis for all 137 antiferromagnets in our tests, so it is as sure as the calculated order and structure."}, "notes": ["The remaining notes are on the crystal's structure and ground state.", "r²SCAN can choose the wrong magnetic order, or give one to a crystal that really has none."], "caution": "The crystal's structure or ground state is in some doubt; see the notes after the results.", "structure": {"cell": {"a": 7.186}, "sites": [["Na", "8c", 0.25, 0.25, 0.25], ["Li", "4a", 0, 0, 0], ["Mn", "4b", 0.5, 0.5, 0.5], ["H", "24e", 0.2704, 0, 0]], "relaxed_in": "r²SCAN", "starting_structure": "a calculated one from the Alexandria database"}, "values": {"is_altermagnet": false, "largest_spin_moment_within_a_sphere_μB": 1.56}, "ground_state": {"method": "r²SCAN", "program": "dft", "energy_above_hull_meV_per_atom": 5, "magnetic_order": "antiferromagnetic"}, "notes_on_the_results": {"notes": ["In the calculated order, spins are opposed in 2/3 of the Mn–Mn pairs at 5.08 Å and in none at 7.19 Å. The real crystal's pattern can be another.", "It isn't an altermagnet, since a translation takes one spin's atoms to the other's, which makes the two spins' bands the same at every k-point. None of the orders that were searched is one.", "The remaining notes are on the crystal's structure and ground state.", "In its magnetic order, a distortion strains the crystal by up to 1.2% and shifts atoms by up to 0.02 Å, which is averaged out in the structure that is given.", "Without a U, the gap in r²SCAN of a compound with moments on an open d shell can be several times too narrow."]}}